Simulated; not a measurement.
{"material": "amorphous Ni₇₈B₂₂", "nominal_atomic_percent": {"B": 22.0, "Ni": 78.0}, "how_its_cells_were_made": "The learned potential PET-MAD-S 1.6 cooled 6 melts of about 100 atoms (starting temperature 2400 to 2600 K) at 66 to 72 K/ps, with its pressure corrected to DFT's, to 45% of their starting temperature, and then to 300 K in a few ps. VASP, in r²SCAN at one k-point, with collinear spin from a ferromagnetic start, then relaxed each glass's atoms and volume at 0 K. So fast a quench leaves more disorder than a real glass has, and the composition may really crystallise or unmix.", "cell": "Number 5 of 6. One cell's values scatter about the glass's.", "atoms_in_the_cell": {"B": 22, "Ni": 78}, "structure": {"method": "A learned potential's quench, relaxed in r²SCAN by VASP.", "cubic_cell_side_angstrom": 9.863, "positions_angstrom": {"B": [[0.17, 6.76, 4.55], [9.63, 3.7, 5.12], [2.55, 3.85, 7.62], [7.31, 7.14, 1.48], [4.5, 8.76, 7.72], [8.36, 7.47, 7.41], [7.21, 8.3, 4.85], [8.61, 2.26, 0.16], [1.73, 3.83, 0.89], [5.02, 2.8, 5.72], [9.06, 0.73, 7.05], [2.57, 6.66, 2.2], [3.16, 3.93, 3.65], [2.07, 8.3, 6.03], [9.69, 1.14, 3.18], [1.55, 9.77, 8.86], [4.79, 5.67, 0.15], [2.18, 1.47, 5.28], [7.15, 4.18, 6.88], [6.36, 0.46, 2.96], [6.88, 3.57, 3.15], [1.47, 6.62, 8.66]], "Ni": [[1.88, 0.88, 3.2], [4.26, 7.6, 3.37], [3.22, 3.57, 5.71], [3.02, 9.52, 4.8], [7.15, 0.53, 6.37], [4.56, 0.93, 6.28], [5.52, 9.42, 4.66], [1.2, 5.78, 0.59], [8.65, 2.73, 3.64], [7.04, 8.03, 9.02], [2.35, 0.59, 0.81], [8.13, 1.1, 1.74], [1.71, 4.85, 2.68], [6.85, 5.73, 0.13], [9.19, 6.44, 8.92], [8.55, 8.47, 0.85], [8.36, 2.59, 6.22], [5.27, 4.81, 6.3], [9.59, 8.84, 8.28], [5.78, 2.11, 2.23], [3.87, 1.88, 4.13], [0.98, 4.74, 8.23], [0.11, 0.66, 0.11], [1.89, 2.48, 9.19], [6.63, 5.6, 2.68], [3.12, 2.87, 1.93], [6.45, 8.39, 2.82], [1.24, 5.09, 5.32], [7.93, 0.54, 8.84], [0.21, 9.42, 2.18], [9.54, 2.25, 8.24], [5.38, 3.97, 1.01], [4.06, 7.72, 6.02], [7.77, 3.67, 1.44], [6.23, 9.79, 0.84], [1.12, 8.19, 0.22], [4.1, 9.04, 0.02], [8.83, 5.9, 1.42], [5.67, 0.3, 8.36], [4.36, 1.7, 0.23], [2.14, 7.14, 4.46], [6.35, 8.2, 6.73], [2.52, 8.15, 7.97], [2.91, 5.76, 7.09], [3.19, 6.88, 0.23], [6.43, 1.96, 4.55], [7.32, 4.46, 4.91], [4.86, 6.84, 8.29], [5.35, 7.36, 1.09], [3.22, 4.47, 9.51], [9.27, 5.13, 3.65], [8.46, 7.51, 3.35], [3.25, 0.58, 8.23], [2.49, 8.6, 2.25], [7.05, 6.01, 7.58], [9.73, 3.96, 0.23], [4.05, 5.44, 2.19], [5.13, 3.92, 3.93], [6.58, 2.23, 9.71], [6.25, 2.48, 7.26], [4.36, 0.15, 2.44], [0.06, 1.2, 5.13], [0.69, 7.07, 2.54], [0.61, 8.83, 4.4], [1.34, 0.16, 6.78], [8.85, 8.88, 6.04], [5.99, 6.68, 4.77], [7.87, 3.93, 8.7], [1.14, 2.84, 6.53], [4.03, 2.7, 7.87], [8.26, 6.64, 5.54], [3.73, 5.63, 4.62], [0.59, 2.32, 1.73], [8.05, 0.1, 3.98], [5.5, 4.38, 8.59], [9.09, 4.79, 6.73], [0.62, 7.04, 6.72], [1.36, 2.97, 4.08]]}}, "density": {"method": "The volume that VASP's r²SCAN gave after the learned potential's quench.", "known_error": "Against 31 measured amorphous metals it was 3% high on average, and its root-mean-square error in a change was 9%.", "g_per_cm3": 8.34}}